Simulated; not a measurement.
{"formula": "CoGe13Si17P", "space_group": "Pm", "property": "Bader charges", "method": {"name": "r²SCAN, with Bader's analysis of the density", "program": "our DFT code", "known_error": "In our tests on over 100 crystals, our DFT code's and VASP's mean charges of an element differed by 0.01 e in the median, and by about 0.3 e at most, in perchlorates, where our DFT code's match a calculation with all the electrons."}, "notes": ["Sites are numbered by element in the order of the structure's list, and are given only where an element's atoms differ by 0.05 e or more.", "A Bader charge is not an oxidation state: in a salt it's usually smaller, and in an alloy it also counts how the atoms share the space.", "Our own script averages the atoms' charges, and gives any maximum of the density on a bond between two like atoms of a non-metal or metalloid to those atoms.", "Electrons between the atoms, as in an electride, count as an atom's unless the density has a maximum there.", "The remaining notes are on the crystal's structure and ground state.", "r²SCAN puts the magnetic metals Cr, Fe and Co too low in energy beside many of their compounds, so one that has been made can seem unstable, most of all where that element is among its competing phases.", "r²SCAN can give a metal moments that are too large, or that the real one lacks, and can choose the wrong order."], "values": {"mean_charges_e": {"Co": -0.3, "Ge": -0.18, "Si": 0.21, "P": -0.87}, "charges_of_unlike_sites_e": {"Ge1": -0.2, "Ge2": -0.1, "Ge3": -0.09, "Ge4": -0.08, "Ge5": -0.28, "Ge6": -0.29, "Ge7": -0.29, "Ge8": -0.35, "Ge9": -0.29, "Ge10": 0.12, "Ge11": -0.19, "Ge12": -0.19, "Ge13": -0.1, "Si1": 0.06, "Si2": 0.1, "Si3": 0.08, "Si4": 0.54, "Si5": 0.46, "Si6": 0.29, "Si7": 0.11, "Si8": 0.09, "Si9": 0.27, "Si10": 0.28, "Si11": 0.19, "Si12": 0.28, "Si13": 0.09, "Si14": 0.11, "Si15": 0.02, "Si16": 0.18, "Si17": 0.35}, "mean_basin_volumes_Å3": {"Co": 17.1, "Ge": 22.5, "Si": 19.5, "P": 24.2}}, "structure": {"cell": {"a": 5.504, "b": 3.891, "c": 31.073, "beta": 90.73}, "sites": [["Co", "1a", 0.0013, 0, 0], ["Ge", "1a", 0.0381, 0, 0.7572], ["Ge", "1a", 0.0312, 0, 0.5063], ["Ge", "1a", 0.0118, 0, 0.2525], ["Ge", "1a", 0.2916, 0, 0.8225], ["Ge", "1a", 0.255, 0, 0.1869], ["Ge", "1a", 0.2741, 0, 0.4409], ["Ge", "1a", 0.2921, 0, 0.693], ["Ge", "1b", 0.4866, 0.5, 0.0642], ["Ge", "1b", 0.5061, 0.5, 0.3176], ["Ge", "1b", 0.5428, 0.5, 0.9461], ["Ge", "1b", 0.5545, 0.5, 0.8204], ["Ge", "1b", 0.768, 0.5, 0.5062], ["Ge", "1b", 0.7494, 0.5, 0.2523], ["Si", "1a", -0.0073, 0, 0.1241], ["Si", "1a", 0.0112, 0, 0.3786], ["Si", "1a", 0.031, 0, 0.6305], ["Si", "1a", 0.0473, 0, 0.8863], ["Si", "1a", 0.2256, 0, 0.06], ["Si", "1a", 0.2546, 0, 0.317], ["Si", "1a", 0.2826, 0, 0.5698], ["Si", "1b", 0.5263, 0.5, 0.57], ["Si", "1b", 0.5258, 0.5, 0.4415], ["Si", "1b", 0.5066, 0.5, 0.1882], ["Si", "1b", 0.5448, 0.5, 0.6932], ["Si", "1b", 0.7873, 0.5, 0.7559], ["Si", "1b", 0.7493, 0.5, 0.1269], ["Si", "1b", 0.7689, 0.5, 0.3799], ["Si", "1b", 0.7865, 0.5, 0.6311], ["Si", "1b", 0.8026, 0.5, 0.8842], ["Si", "1b", 0.8004, 0.5, 0.0105], ["P", "1a", 0.2751, 0, 0.9484]], "relaxed_in": "r²SCAN", "starting_structure": "a calculated one from the Open Quantum Materials Database"}, "ground_state": {"method": "r²SCAN", "program": "our DFT code", "energy_above_hull_meV_per_atom": 87, "magnetic_order": "antiferromagnetic"}, "run_times": {"this_property": ["Our DFT code, r²SCAN single point with Bader charges (64 atoms, 70 k-points, spin-polarised): 12 min on 16 vCPUs (Intel Xeon)."]}}